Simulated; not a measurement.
{"formula": "Ca3Si2P4", "space_group": "P2_1/c", "property": "dielectric response", "method": {"name": "r²SCAN perturbation theory, at 0 K", "program": "dft", "known_error": "In our tests against measurements, in r²SCAN, electronic permittivities of main-group and closed-shell compounds were typically 4% too high (65 crystals), and static ones under 20 were 4% off (85, mostly measured at room temperature)."}, "notes": ["In our tests on crystals that have gaps under 1.5 eV and no Pb or Bi, the electronic permittivity was up to 40% off.", "The indices and the reflectance, at normal incidence, hold well below the gap and above the vibrations, and the polarisability is by Clausius and Mossotti's relation. A single permittivity is a mean over directions, and the single index and the reflectance follow from the mean electronic permittivity. The principal indices are listed lowest first, and the birefringence is their spread.", "Tensors have x along a and y in the plane of a and b, and a Born tensor is that of the atom at its site's listed position, with a row for each direction of the field. An element's sites are numbered in the structure's order.", "The listed frequencies are harmonic, at Γ and transverse, with each degenerate set given once. Stability away from Γ wasn't calculated.", "The remaining notes are on the crystal's structure and ground state.", "The gap in r²SCAN is typically 20 to 30% too narrow, by our tests."], "caution": "Some of these results are doubtful; see the notes after them.", "values": {"static_permittivity": 14.5, "electronic_permittivity": 8.53, "ionic_permittivity": 6.02, "refractive_index": 2.92, "principal_refractive_indices": [2.835, 2.888, 3.033], "birefringence": 0.199, "reflectance_below_the_gap": 0.24, "electronic_polarisability_Å3_per_formula_unit": 33.6, "static_permittivity_tensor": [[14.1, 0, -0.1], [0, 14.0, 0], [-0.1, 0, 15.5]], "electronic_permittivity_tensor": [[8.04, 0, -0.1], [0, 8.34, 0], [-0.1, 0, 9.19]], "born_charges_e": [{"site": "Ca1", "mean": 2.41, "tensor": [[3.04, -0.11, 0.1], [0.17, 1.87, -0.16], [0.07, 0.23, 2.34]]}, {"site": "Ca2", "mean": 2.34, "tensor": [[2.58, -0.16, 0.03], [-0.09, 2.7, -0.03], [0.19, 0.19, 1.75]]}, {"site": "Ca3", "mean": 2.45, "tensor": [[1.93, 0.03, -0.04], [0.17, 2.78, -0.12], [-0.09, -0.17, 2.65]]}, {"site": "Si1", "mean": 1.91, "tensor": [[1.61, -0.32, 0.62], [-0.45, 1.85, 0.59], [0.37, 0.43, 2.27]]}, {"site": "Si2", "mean": 1.77, "tensor": [[1.18, -0.44, -0.41], [-0.53, 1.27, -0.22], [-0.13, 0.18, 2.85]]}, {"site": "P1", "mean": -2.91, "tensor": [[-2.52, -0.35, -0.38], [-0.23, -2.95, -0.52], [-0.43, -0.47, -3.25]]}, {"site": "P2", "mean": -2.6, "tensor": [[-2.67, -0.17, 0.14], [-0.08, -2.45, -0.42], [0.06, -0.49, -2.67]]}, {"site": "P3", "mean": -2.95, "tensor": [[-2.91, 0.4, -0.42], [0.3, -3.05, 0.29], [-0.44, 0.4, -2.88]]}, {"site": "P4", "mean": -2.44, "tensor": [[-2.23, 0.27, 0.36], [0.23, -2.03, 0.1], [0.4, 0.19, -3.06]]}], "infrared_active_frequencies_cm-1": [73, 88, 122, 125, 131, 135, 142, 145, 149, 152, 163, 164, 165, 167, 170, 175, 184, 190, 197, 199, 205, 207, 210, 216, 222, 232, 232, 237, 246, 250, 254, 255, 256, 269, 271, 277, 300, 332, 335, 351, 352, 401, 410, 418, 428, 437, 458, 468, 469, 505, 516], "permittivity_that_each_adds": [0.0, 0.0, 0.21, 0.01, 0.0, 0.3, 0.01, 0.08, 0.26, 0.01, 0.02, 0.08, 0.18, 0.02, 0.22, 0.01, 0.04, 0.16, 0.17, 0.39, 0.11, 0.18, 0.06, 0.02, 0.1, 0.01, 0.03, 0.7, 0.03, 0.13, 0.08, 0.1, 0.17, 0.41, 0.41, 0.12, 0.06, 0.02, 0.01, 0.07, 0.01, 0.31, 0.16, 0.03, 0.05, 0.02, 0.16, 0.01, 0.24, 0.03, 0.01], "other_optical_frequencies_cm-1": [70, 86, 112, 117, 119, 125, 129, 141, 142, 148, 149, 151, 154, 156, 157, 162, 168, 172, 173, 178, 188, 191, 197, 204, 211, 217, 226, 227, 232, 233, 236, 246, 247, 251, 257, 263, 273, 274, 287, 289, 330, 336, 351, 353, 401, 415, 418, 434, 444, 455, 468, 472, 506, 517], "highest_polar_longitudinal_frequency_cm-1": 516}, "structure": {"cell": {"a": 7.092, "b": 17.241, "c": 6.931, "beta": 111.77}, "sites": [["Ca", "4e", 0.2168, 0.1837, 0.012], ["Ca", "4e", 0.256, 0.0623, 0.5117], ["Ca", "4e", 0.2613, 0.5581, 0.5046], ["Si", "4e", 0.212, 0.6282, 0.0287], ["Si", "4e", 0.316, 0.7416, 0.9145], ["P", "4e", 0.0102, 0.5615, 0.7563], ["P", "4e", 0.0453, 0.686, 0.2216], ["P", "4e", 0.4927, 0.5681, 0.2389], ["P", "4e", 0.4992, 0.6994, 0.7234]], "relaxed_in": "r²SCAN", "starting_structure": "a calculated one from the Materials Project"}, "ground_state": {"method": "r²SCAN", "program": "dft", "energy_above_hull_meV_per_atom": 0, "magnetic_order": "none"}, "notes_on_the_results": {"notes": ["The k-mesh may be coarse for the vibrations. It wasn't refined further, since a small error in their forces would change the static permittivity by under 4%.", "The least direct gap is only 1.15 eV in r²SCAN, whose gaps are usually too narrow, so the electronic permittivity and the figures that grow with it may be too large. In our tests r²SCAN's ε∞ was 7% above measurement in GaAs, but 29% in Cu₂O, whose band edge has d states.", "Of the 6.02 that the ions add to the mean permittivity, 0.70 comes from the vibration at 237 cm⁻¹ (kinetic energy 54% P and 42% Ca). The lowest vibration that adds 0.1 or more is at 122 cm⁻¹ (65% Ca and 29% P), and adds 0.21. The polar vibrations' mean frequency, weighted by what each adds and taken over inverse squares, is 209 cm⁻¹.", "The lowest optical vibration's kinetic energy is 41% P, 34% Ca and 25% Si, and the highest one's 91% Si.", "The structure's symmetry forbids piezoelectricity."]}, "run_times": {"this_property": ["r²SCAN DFPT Γ-point phonons, permittivity and Born charges with their ground state (36 atoms, 30 k-points, further k-points of its own for the field's response): 6.2 min on 16 vCPUs (AMD EPYC)."]}}